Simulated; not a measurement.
{"title": "Selective deposition: HfCl₄ [hafnium tetrachloride] on a layer of the inhibitor Si(nPr)Cl₃ [trichloro(propyl)silane] on amorphous HfO₂ with 6.7 OH per nm²", "layer": {"each_molecule_binds_by": "Si(nPr)Cl₃ + H* → SiC₃H₇Cl₂* + HCl", "molecules_in_the_full_cell": 3, "molecules_per_nm2": 2.5, "note": "The layer is taken as given here, whether or not it would form and last at a process's temperature."}, "notation": "A star marks what is bound to the surface, and an inhibitor's group is written as its formula in square brackets.", "series": [{"series": "Selective deposition: HfCl₄ [hafnium tetrachloride] on a layer of Si(nPr)Cl₃ [trichloro(propyl)silane] on each surface", "what_changes": "the surface"}, {"series": "Selective deposition: each precursor on a layer of Si(nPr)Cl₃ [trichloro(propyl)silane] on amorphous HfO₂ with 6.7 OH per nm²", "what_changes": "the precursor"}, {"series": "Selective deposition: HfCl₄ [hafnium tetrachloride] on a layer of each inhibitor on amorphous HfO₂ with 6.7 OH per nm²", "what_changes": "the inhibitor"}], "method": {"slab": "The slab was cut from a glass that the learned potential PET-MAD-S 1.6 quenched from the melt, and that r²SCAN+rVV10 relaxed to zero stress. Its lower part is held, and carries three split water molecules. That potential placed the water, and annealed the slab, and r²SCAN+rVV10 then chose among several forms. Learned potentials proposed the layer's packing. For this record DFT relaxed all but the 49 held atoms of the slab's 141 (Hf₂₈Si₃C₉H₃₂O₆₃Cl₆), in a periodic cell of 11.05 by 10.82 Å at 92° (1.19 nm²) that is 32.5 Å high. Those atoms and that height are the full layer's.", "dft": "Plane-wave PAW DFT, with a cutoff of 540 eV (around which the plane waves fade out), the Γ point alone, Gaussian smearing of 0.01 eV and a dipole correction. Each gas is one molecule in a box, at the same cutoff. Structures were converged on r²SCAN+rVV10's own forces, to 0.05 eV/Å, or at worst 0.1, unless a doubt says otherwise, by our optimiser, in which a learned potential only chooses the next point. Each energy is then a single point with a search for lower electronic states, magnetic ones included. The values in HSE06-D3(BJ), optB88-vdW, rev-vdW-DF2 and ωB97M-V are such single points on r²SCAN+rVV10's structures, and not those methods' own minima or saddles.", "search": "The structures were proposed by the potential PET-MAD (PET-MAD-S 1.6, learned from r²SCAN without spin), with D3(BJ) added. For binding, the whole precursor was dropped on the layer from up to 32 starts, and the lowest were briefly annealed with the layer. A reaction's own start counts as bound too, unless the potential's way in to it has a hump that would hinder it. A lower start behind such a hump is noted, or listed as a reaction if it binds by over 1.8 eV. Each search's energies count from the lowest, in DFT, of a few forms of the layer alone, among them any lower one that it had itself made. These reactions were searched, unless a note says otherwise: the sort that is fastest on the clean face and up to two others, at the roomiest places that the layer leaves, and the likeliest of a few sorts of attack on the inhibitor. For each, the precursor was lowered into the layer from up to 32 starts, held with its bonds half made, and annealed. The lowest structures were climbed to saddles, or scanned along those bonds. Where the top was low, the precursor was also drawn back out by stages, to look for a higher point on its way in. DFT then converged the best path's top and its products, but didn't follow the path between them. A saddle has a negative curvature in DFT along the reacting bonds, and may have soft unstable motions besides. Where none was reached, the top is a structure that springs held, without the springs' energy, which can lie above or below the true saddle. Where the way in has a top too, the values are for the one whose free energy at 500 K is estimated to be higher, and each rate takes whichever is higher by its own method and temperature. A second learned potential also annealed some of the best structures, and its structure is used where DFT found that clearly lower. A lower pose or path, or another reaction altogether, may exist.", "states": "All of these are r²SCAN+rVV10's, unless a key names another method. An atom's number is its place in the cell, and a bonded neighbour is any atom within about 1.3 times the sum of the covalent radii, which at a saddle can be a mere contact. Energies count from the surface before the step, with any arriving gas far away. A slab's gap and edges are those of the whole thin slab at its k-points, surface states and underside included, so they aren't the material's own. The dipole is the whole cell's, and is positive where its positive end is on top. The room above a site is the mean distance to the inhibitors' nearest heavy atom from points 1.5, 3 and 4.5 Å above it, each counted up to 6 Å. Positions are those of the precursor and the atoms that hold it, with the vacuum along +z.", "rates": "Rates are by transition-state theory, from each named method's energies on r²SCAN+rVV10's structures, with a value for each temperature. The spread is the range of the methods' logarithms. rev-vdW-DF2 and optB88-vdW are close kin, so their agreement shows little. Gases are ideal, with their translation, rigid rotation, symmetry number and spin. Calculated vibrations are r²SCAN+rVV10's harmonic ones, of the whole molecule and of the surface's light atoms that it engages. A small imaginary one counts as real, and any under 50 cm⁻¹ is raised to that. Vibrations from the clean face are r²SCAN+rVV10's harmonic ones for the same sort of state without the inhibitor, so they leave out any entropy that crowding takes. Estimated vibrations come from a rule of ours, which turns a gas's rigid motions into soft vibrations and is fitted to calculated ones, so their prefactors are only typical ones. On 919 calculated states, most of them outside that fit, it misses the free energy's thermal part by 12% on average (about 13-fold in a rate at 280 °C), and by far more with bulky ligands, so it's shifted to match a like calculated state where there is one. Every site is taken to cover 0.2 nm², to match the calculated one, to ignore its neighbours and to trap each molecule that strikes it while it's empty. Desorption follows from that by detailed balance. “At once” marks a constant over kT/h, about 10¹³ s⁻¹, where this theory fails and no spread is given. A reaction's rate is how fast an unreacted site is converted for good, if that were its only reaction. A product can fall back until its by-product leaves, or until a further step uses it up, which is assumed to take a second. Only the time that a site spends unreacted is counted, so a rate can exceed that step's. The rate includes the wait for a molecule, so it can't exceed the collisions, and methods that all reach that limit may still differ on the barrier. Tunnelling, other conformers and a weakly bound molecule's free gliding are left out, so the spread isn't the whole error. These are single steps on an ideal face, and not rates of growth."}, "known_errors": ["This method's transition states missed our check against measurements: r²SCAN+rVV10 put 18 of 19, mostly of small molecules on silicon and metals, lower against the gas than experiments do, and was off by 0.38 eV on average (76% of their mean size, or 3.7 decades in a rate at 250 °C), and rev-vdW-DF2 by 0.30 eV (59%). A second check judged r²SCAN+rVV10's mean errors by pass marks that we fixed beforehand. Its measurements are mostly of small molecules, and its desorptions mostly of weakly bound ones, near 200 K. The 55 free-energy barriers to desorption from metals were 22% off, mostly too high, which passes, but is no better than guessing one value for all (rev-vdW-DF2 was 30% off, mostly too low, and misses). Without Au and Ag r²SCAN+rVV10's error is 32%, which would miss. The 31 on bare oxides and graphite were 18% off, which passes (rev-vdW-DF2 was 29% off, and misses). The 20 prefactors of desorption were 1.5 decades off, mostly too high, which only just passes, but is no better than guessing one value for all. The 16 free-energy barriers to a first reaction on metals were 26% off, mostly too low, which misses (rev-vdW-DF2 was 26% off, mostly too low, and misses). The 14 free-energy barriers to a layer's decomposition on metals were 51% off, mostly too high, which misses, and is no better than guessing one value for all (rev-vdW-DF2 was 50% off, and misses). The worst was four times too high, in a perfect layer that left its fragments no free site, and 3 more layers gave no value. The 10 chances that a precursor reacts at a collision were 4.2 decades off, too high in 8, which misses, and is no better than guessing one value for all (rev-vdW-DF2 was 4.0 decades off, too high in 8, and misses). About half of those references are our estimates from the dose that saturates a face, whereas the calculation is for its best site. The 12 chances that H₂ or CH₄ reacts at a collision with a metal were 1.6 decades off, too high in 12, which passes (rev-vdW-DF2 was 1.0 decades off, too high in 10, and passes). The 43 full layers' densities were 27% off, which misses. On metals the outcome was right for 42 of 43 molecules that react on heating, and 18 of 27 that leave whole, which misses. Another 5 of its slowest cases hadn't ended. No rate was checked for a precursor of Mo, Ru or Hf, on a native oxide, or for any precursor on a layer.", "The layer is one packing in a small periodic cell, on an ideal slab, and a missing molecule repeats in every cell. A real layer has a range of gaps, and boundaries and dirt, and can spread aside to make room. A co-reactant can also change it, as by hydrolysing a silane's remaining ligands. So these numbers don't say whether a real film grows. No barrier in a layer has been checked against a measurement.", "Forty cases on layers were searched again, from another seed and with twice the effort. In r²SCAN+rVV10, 76 bound states moved by 0.06 eV on average (5% of the binding), and three were lower by 0.2 to 0.9 eV. 126 reactions' tops moved by 0.15 eV (13% of their mean distance from the gas's level): 12 were lower by 0.2 to 1.3 eV, and 14 higher by 0.2 to 1.0. So the fastest rate at 250 °C moved over a hundredfold on 17 of 75 faces. Both searches share their potentials and their rules for sites, and can miss the same path.", "Outside the rates, energies are electronic ones, extrapolated to no smearing, with no zero-point, thermal or entropy terms and no spin–orbit coupling. They hold for this slab and coverage, and the slab's size wasn't varied for this case.", "These are calculated steps on ideal slabs, and no forecast of whether or where a film grows, even where the methods agree. A rule that we built on such steps called 22 of 50 published cases of selective deposition rightly (44%), where always saying “no selectivity” gets 25."], "doubts": ["This is one patch of 1.2 nm² of one glass, whose sites differ from each other and from other patches'."], "on_the_full_layer": {"the_layer_alone": {"room_above_the_roomiest_site_Å": 3.1, "gap_eV": {"r²SCAN+rVV10": 4.29, "HSE06-D3(BJ)": 5.4}, "band_edges_from_the_vacuum_eV": {"r²SCAN+rVV10": {"highest_filled": -6.0, "lowest_empty": -1.71}, "HSE06-D3(BJ)": {"highest_filled": -6.7, "lowest_empty": -1.3}}, "dipole_e_Å": 0.23}, "binding": {"value": {"quantity": "adsorption energy of the whole precursor, which is negative where it binds", "eV": {"r²SCAN+rVV10": -0.94, "HSE06-D3(BJ)": -1.2, "optB88-vdW": -1.12, "rev-vdW-DF2": -0.79, "ωB97M-V": -1.06}, "agreement": "The slab's 5 methods with dispersion agree on the sign, and span 0.41 eV, or 44% of r²SCAN+rVV10's value."}, "held_by": "bonding of its Hf to the face's O, bonding of its Cl to the face's Hf and bonding of its Hf to an inhibitor's Cl", "shortest_distances_Å": {"its Hf to an inhibitor's Cl": 2.81, "its Cl to the face's Hf": 2.69, "its Hf to the face's O": 2.13}, "height_of_its_Hf_above_the_undisturbed_layer's_highest_heavy_atom_Å": -2.6, "bader_charge_of_the_bound_molecule_e": -0.08, "changes_among_the_surface's_own_bonds": "Hf55–O72 and Hf79–O96 parted"}, "reactions": [{"sort": "exchange of its Cl with the face's O–H", "equation": "O–H* + HfCl₄ → O–HfCl₃* + HCl"}, {"sort": "scission of its Hf–Cl bond", "equation": "HfCl₄ → HfCl₃* + Cl*"}, {"sort": "an attack across the Si–O bond that anchors the inhibitor", "equation": "O–[C₃H₇Cl₂Si]* + HfCl₄ → O–HfCl₃* + [C₃H₇Cl₂Si]Cl*", "outcome": "DFT converged a saddle. On the way in between the inhibitors, the potential found no hump that lay above both its own top of the reaction and a level 1.1 eV under the gas.", "doubts": ["Some of these results are doubtful; see the notes after them."], "values": [{"quantity": "energy of the saddle, from the layer and the gas apart", "eV": {"r²SCAN+rVV10": 0.87, "HSE06-D3(BJ)": 0.72, "optB88-vdW": 0.9, "rev-vdW-DF2": 1.07, "ωB97M-V": 0.66}, "agreement": "The slab's 5 methods with dispersion agree on the sign, and span 0.41 eV, or 47% of r²SCAN+rVV10's value."}, {"quantity": "barrier, from the bound precursor to the saddle", "eV": {"r²SCAN+rVV10": 1.8, "HSE06-D3(BJ)": 1.92, "optB88-vdW": 2.03, "rev-vdW-DF2": 1.87, "ωB97M-V": 1.73}, "agreement": "The slab's 5 methods with dispersion span 0.30 eV, or 17% of r²SCAN+rVV10's value."}, {"quantity": "reaction energy with all the products on the surface, from the layer and the gas apart", "eV": {"r²SCAN+rVV10": 0.77, "HSE06-D3(BJ)": 0.62, "optB88-vdW": 0.83, "rev-vdW-DF2": 1.03, "ωB97M-V": 0.56}, "agreement": "The slab's 5 methods with dispersion agree on the sign, and span 0.47 eV, or 61% of r²SCAN+rVV10's value."}], "states": [{"state": "the reaction's top", "energy_eV": 0.87, "lengths_Å": {"Si103–Cl143": 2.28, "Hf142–O101": 2.05, "Si103–O101": 2.3, "Hf142–Cl143": 2.65}, "height_of_its_Hf_above_the_undisturbed_layer's_highest_heavy_atom_Å": -1.6, "other_changes_among_the_surface's_own_bonds": "O98–Si103 formed, and O51–Hf55 parted", "bonded_neighbours_Å": {"O101": "Hf142 2.05, Hf55 2.07", "Si103": "O98 1.74, C106 1.89, Cl114 2.18, Cl143 2.28, Cl115 2.28", "Hf142": "O101 2.05, Cl144 2.35, Cl145 2.37, Cl146 2.38, Cl115 2.56, Cl143 2.65", "Cl143": "Si103 2.28, Hf142 2.65"}, "bader_charges_e": {"O101": -1.35, "Si103": 2.95, "Hf142": 2.5, "Cl143": -0.74}, "gap_eV": {"r²SCAN+rVV10": 4.22, "HSE06-D3(BJ)": 5.25}, "dipole_e_Å": -0.56}, {"state": "the products on the surface", "energy_eV": 0.77, "lengths_Å": {"Si103–Cl143": 2.25, "Hf142–O101": 1.97, "Si103–O101": 3.13, "Hf142–Cl143": 2.68}, "height_of_its_Hf_above_the_undisturbed_layer's_highest_heavy_atom_Å": -1.6, "other_changes_among_the_surface's_own_bonds": "O98–Si103 formed", "bonded_neighbours_Å": {"O101": "Hf142 1.97, Hf55 1.98", "Si103": "O98 1.74, C106 1.85, Cl114 2.15, Cl115 2.23, Cl143 2.25", "Hf142": "O101 1.97, Cl144 2.37, Cl146 2.38, Cl145 2.40, Cl115 2.65, Cl143 2.68", "Cl143": "Si103 2.25, Hf142 2.68"}, "bader_charges_e": {"O101": -1.29, "Si103": 2.98, "Hf142": 2.51, "Cl143": -0.74}, "gap_eV": {"r²SCAN+rVV10": 4.29, "HSE06-D3(BJ)": 5.33}, "dipole_e_Å": -0.62}], "notes_on_the_results": {"doubts": ["Its saddle wasn't followed down to the reactants and the products."]}}], "rates": {"celsius": [150, 250, 350], "gas_pressure_Pa": 10, "log10_collisions_with_a_site_per_second": [4.2, 4.1, 4.1], "the_whole_molecule": {"vibrations": "estimated", "entropy_of_adsorption_J_per_mol_K_at_250_C_and_1_bar": -197, "desorption": {"log10_prefactor_per_second_at_250_C": 18.2, "arrhenius_activation_energy_eV_at_250_C": {"r²SCAN+rVV10": 0.92, "rev-vdW-DF2": 0.78, "optB88-vdW": 1.11, "HSE06-D3(BJ)": 1.19, "ωB97M-V": 1.05}, "log10_rate_constant_per_second": {"r²SCAN+rVV10": [7.2, 9.3, 10.7], "rev-vdW-DF2": [8.9, 10.7, 11.9], "optB88-vdW": [5.0, 7.5, 9.2], "HSE06-D3(BJ)": [4.0, 6.8, 8.6], "ωB97M-V": [5.7, 8.1, 9.7], "spread": [4.9, 3.9, 3.3]}}, "log10_share_of_sites_taken_if_it_did_not_react": {"r²SCAN+rVV10": [-3.0, -5.2, -6.7], "rev-vdW-DF2": [-4.8, -6.6, -7.8], "optB88-vdW": [-0.9, -3.4, -5.2], "HSE06-D3(BJ)": [-0.3, -2.7, -4.5], "ωB97M-V": [-1.6, -4.0, -5.6], "spread": [4.5, 3.9, 3.3]}}, "reactions": [{"equation": "O–H* + HfCl₄ → O–HfCl₃* + HCl"}, {"equation": "O–[C₃H₇Cl₂Si]* + HfCl₄ → O–HfCl₃* + [C₃H₇Cl₂Si]Cl*, where the inhibitor's group is in square brackets", "note": "By r²SCAN+rVV10 at 150 °C its product mostly falls back, so its rate rests on the assumed further step, and would be higher if that is quicker.", "vibrations": "estimated", "over_its_transition_state_from_the_bound_molecule": {"log10_prefactor_per_second_at_250_C": 13.1, "log10_rate_constant_per_second": {"r²SCAN+rVV10": [-8.9, -4.7, -1.8], "rev-vdW-DF2": [-9.7, -5.3, -2.4], "optB88-vdW": [-11.6, -6.8, -3.6], "HSE06-D3(BJ)": [-10.3, -5.9, -2.8], "ωB97M-V": [-8.0, -3.9, -1.2], "spread": [3.6, 2.9, 2.4]}}, "log10_rate_per_site_per_second_if_it_were_the_only_reaction": {"r²SCAN+rVV10": [-23.4, -21.6, -20.4], "rev-vdW-DF2": [-26.5, -24.2, -22.6], "optB88-vdW": [-24.2, -22.3, -21.0], "HSE06-D3(BJ)": [-21.9, -20.2, -19.2], "ωB97M-V": [-20.9, -19.6, -18.8], "spread": [5.6, 4.6, 3.8]}}]}}, "on_the_layer_with_one_molecule_missing": {"the_layer_alone": {"room_above_the_roomiest_site_Å": 3.9, "gap_eV": {"r²SCAN+rVV10": 4.32, "HSE06-D3(BJ)": 5.44}, "band_edges_from_the_vacuum_eV": {"r²SCAN+rVV10": {"highest_filled": -6.17, "lowest_empty": -1.85}, "HSE06-D3(BJ)": {"highest_filled": -6.88, "lowest_empty": -1.44}}, "dipole_e_Å": 0.15}, "binding": {"value": {"quantity": "adsorption energy of the whole precursor, which is negative where it binds", "eV": {"r²SCAN+rVV10": -1.88, "HSE06-D3(BJ)": -2.14, "optB88-vdW": -1.8, "rev-vdW-DF2": -1.49, "ωB97M-V": -2.16}, "agreement": "The slab's 5 methods with dispersion agree on the sign, and span 0.67 eV, or 36% of r²SCAN+rVV10's value."}, "held_by": "bonding of its Hf to the face's O and bonding of its Cl to the face's Hf", "shortest_distances_Å": {"its Cl to the face's Hf": 3.02, "its Hf to the face's O": 2.2}, "height_of_its_Hf_above_the_undisturbed_layer's_highest_heavy_atom_Å": -3.7, "bader_charge_of_the_bound_molecule_e": -0.11}, "reactions": [{"sort": "exchange of its Cl with the face's O–H", "equation": "O–H* + HfCl₄ → O–HfCl₃* + HCl", "outcome": "DFT converged a saddle, which in the learned potential leads from the whole precursor to the products. On the way in between the inhibitors, the potential found no hump that lay above both its own top of the reaction and a level 1.1 eV under the gas.", "values": [{"quantity": "energy of the saddle, from the layer and the gas apart", "eV": {"r²SCAN+rVV10": -0.94, "HSE06-D3(BJ)": -1.15, "optB88-vdW": -0.92, "rev-vdW-DF2": -0.62, "ωB97M-V": -1.09}, "agreement": "The slab's 5 methods with dispersion agree on the sign, and span 0.53 eV, or 56% of r²SCAN+rVV10's value."}, {"quantity": "barrier, from the bound precursor to the saddle", "eV": {"r²SCAN+rVV10": 0.94, "HSE06-D3(BJ)": 0.99, "optB88-vdW": 0.88, "rev-vdW-DF2": 0.88, "ωB97M-V": 1.07}, "agreement": "The slab's 5 methods with dispersion span 0.19 eV, or 20% of r²SCAN+rVV10's value."}, {"quantity": "that top less the same reaction's on the clean face, each from its own reactants apart, in its own cell and at its own best site, which needn't be the same one", "eV": {"r²SCAN+rVV10": 0.7, "HSE06-D3(BJ)": 0.62, "optB88-vdW": 0.57, "rev-vdW-DF2": 0.7, "ωB97M-V": 0.51}, "agreement": "The slab's 5 methods with dispersion agree on the sign, and span 0.19 eV, or 27% of r²SCAN+rVV10's value."}, {"quantity": "reaction energy with all the products on the surface, from the layer and the gas apart", "eV": {"r²SCAN+rVV10": -1.2, "HSE06-D3(BJ)": -1.48, "optB88-vdW": -1.24, "rev-vdW-DF2": -0.93, "ωB97M-V": -1.41}, "agreement": "The slab's 5 methods with dispersion agree on the sign, and span 0.55 eV, or 46% of r²SCAN+rVV10's value."}, {"quantity": "reaction energy with its last product in the gas, from the layer and the gas apart", "eV": {"r²SCAN+rVV10": -0.91, "HSE06-D3(BJ)": -1.16, "optB88-vdW": -0.91, "rev-vdW-DF2": -0.66, "ωB97M-V": -1.13}, "agreement": "The slab's 5 methods with dispersion agree on the sign, and span 0.50 eV, or 55% of r²SCAN+rVV10's value."}], "states": [{"state": "the reaction's top", "energy_eV": -0.94, "lengths_Å": {"H95–Cl131": 1.38, "Hf130–O78": 2.16, "O94–H95": 1.48, "Hf130–Cl131": 3.07}, "height_of_its_Hf_above_the_undisturbed_layer's_highest_heavy_atom_Å": -3.9, "bonded_neighbours_Å": {"O78": "Hf62 2.06, Hf130 2.16, Hf84 2.18, Hf79 2.23", "O94": "Hf130 2.15, Hf84 2.17, Hf55 2.23", "H95": "Cl131 1.38", "Hf130": "O94 2.15, O78 2.16, O96 2.28, Cl134 2.34, Cl133 2.36, Cl132 2.53, Cl131 3.07", "Cl131": "H95 1.38, Hf130 3.07"}, "bader_charges_e": {"O78": -1.38, "O94": -1.33, "H95": 0.45, "Hf130": 2.56, "Cl131": -0.5}, "gap_eV": {"r²SCAN+rVV10": 4.3, "HSE06-D3(BJ)": 5.41}, "dipole_e_Å": -0.51}, {"state": "the products on the surface", "energy_eV": -1.2, "lengths_Å": {"H95–Cl131": 1.29, "Hf130–O78": 2.14, "O94–H95": 3.82, "Hf130–Cl131": 4.64}, "height_of_its_Hf_above_the_undisturbed_layer's_highest_heavy_atom_Å": -4.0, "other_changes_among_the_surface's_own_bonds": "O51–Hf55 parted", "bonded_neighbours_Å": {"O78": "Hf62 2.05, Hf130 2.14, Hf84 2.20, Hf79 2.23", "O94": "Hf130 2.03, Hf84 2.13, Hf55 2.18", "H95": "Cl131 1.29", "Hf130": "O94 2.03, O78 2.14, O96 2.28, Cl134 2.34, Cl133 2.38, Cl132 2.49", "Cl131": "H95 1.29"}, "bader_charges_e": {"O78": -1.39, "O94": -1.31, "H95": 0.33, "Hf130": 2.56, "Cl131": -0.35}, "gap_eV": {"r²SCAN+rVV10": 4.4, "HSE06-D3(BJ)": 5.52}, "dipole_e_Å": -0.59}, {"state": "the surface without what leaves", "energy_eV": -0.91, "lengths_Å": {"Hf130–O78": 2.15}, "height_of_its_Hf_above_the_undisturbed_layer's_highest_heavy_atom_Å": -3.9, "other_changes_among_the_surface's_own_bonds": "O51–Hf55 parted", "bonded_neighbours_Å": {"O78": "Hf62 2.05, Hf130 2.15, Hf84 2.19, Hf79 2.23", "O94": "Hf130 2.04, Hf84 2.13, Hf55 2.17", "Hf130": "O94 2.04, O78 2.15, O96 2.29, Cl134 2.34, Cl133 2.35, Cl132 2.49"}, "bader_charges_e": {"O78": -1.39, "O94": -1.31, "Hf130": 2.56}, "gap_eV": {"r²SCAN+rVV10": 4.4, "HSE06-D3(BJ)": 5.52}, "dipole_e_Å": -0.4}], "positions_Å": {"the reaction's top": "Hf55 4.16 4.90 16.87; Hf62 -0.85 5.09 14.62; O78 0.80 5.05 15.85; Hf79 1.87 3.26 15.08; Hf84 1.93 6.86 15.38; O94 2.44 6.22 17.39; H95 2.52 6.74 18.78; O96 2.40 3.54 17.23; Hf130 0.81 4.97 18.01; Cl131 2.18 6.72 20.12; Cl132 -0.94 3.34 17.16; Cl133 0.93 3.59 19.92; Cl134 -0.80 6.61 18.47"}}, {"sort": "scission of its Hf–Cl bond", "equation": "HfCl₄ → HfCl₃* + Cl*", "outcome": "Its products didn't keep their bonds as DFT relaxed them."}, {"sort": "an attack across the Si–O bond that anchors the inhibitor", "equation": "O–[C₃H₇Cl₂Si]* + HfCl₄ → O–HfCl₃* + [C₃H₇Cl₂Si]Cl*", "outcome": "DFT converged a saddle. On the way in between the inhibitors, the potential found no hump that lay above both its own top of the reaction and a level 1.1 eV under the gas.", "doubts": ["Some of these results are doubtful; see the notes after them."], "values": [{"quantity": "energy of the saddle, from the layer and the gas apart", "eV": {"r²SCAN+rVV10": -0.44, "HSE06-D3(BJ)": -0.58, "optB88-vdW": -0.49, "rev-vdW-DF2": -0.22, "ωB97M-V": -0.62}, "agreement": "The slab's 5 methods with dispersion agree on the sign, and span 0.40 eV, or 91% of r²SCAN+rVV10's value."}, {"quantity": "barrier, from the bound precursor to the saddle", "eV": {"r²SCAN+rVV10": 1.44, "HSE06-D3(BJ)": 1.56, "optB88-vdW": 1.31, "rev-vdW-DF2": 1.27, "ωB97M-V": 1.54}, "agreement": "The slab's 5 methods with dispersion span 0.29 eV, or 20% of r²SCAN+rVV10's value."}, {"quantity": "reaction energy with all the products on the surface, from the layer and the gas apart", "eV": {"r²SCAN+rVV10": -0.52, "HSE06-D3(BJ)": -0.75, "optB88-vdW": -0.59, "rev-vdW-DF2": -0.32, "ωB97M-V": -0.65}, "agreement": "The slab's 5 methods with dispersion agree on the sign, and span 0.43 eV, or 83% of r²SCAN+rVV10's value."}], "states": [{"state": "the reaction's top", "energy_eV": -0.44, "lengths_Å": {"Si104–Cl131": 2.18, "Hf130–O102": 1.92, "Si104–O102": 2.45, "Hf130–Cl131": 3.68}, "height_of_its_Hf_above_the_undisturbed_layer's_highest_heavy_atom_Å": -1.5, "other_changes_among_the_surface's_own_bonds": "Hf74–O96 and O99–Si104 formed, and O51–Hf55 parted", "bonded_neighbours_Å": {"O102": "Hf130 1.92, Hf55 2.09", "Si104": "O99 1.73, C107 1.88, Cl131 2.18, Cl115 2.23, Cl116 2.29", "Hf130": "O102 1.92, Cl132 2.34, Cl133 2.34, Cl134 2.45, Cl116 2.56", "Cl131": "Si104 2.18"}, "bader_charges_e": {"O102": -1.29, "Si104": 2.96, "Hf130": 2.48, "Cl131": -0.77}, "gap_eV": {"r²SCAN+rVV10": 4.03, "HSE06-D3(BJ)": 5.02}, "dipole_e_Å": -0.36}, {"state": "the products on the surface", "energy_eV": -0.52, "lengths_Å": {"Si104–Cl131": 2.2, "Hf130–O102": 1.89, "Si104–O102": 3.32, "Hf130–Cl131": 4.57}, "height_of_its_Hf_above_the_undisturbed_layer's_highest_heavy_atom_Å": -1.4, "other_changes_among_the_surface's_own_bonds": "O99–Si104 formed, and O51–Hf55 parted", "bonded_neighbours_Å": {"O102": "Hf130 1.89, Hf55 2.00", "Si104": "O99 1.72, C107 1.86, Cl116 2.14, Cl131 2.20, Cl115 2.33", "Hf130": "O102 1.89, Cl133 2.34, Cl132 2.34, Cl134 2.37, Cl116 2.83", "Cl131": "Si104 2.20"}, "bader_charges_e": {"O102": -1.26, "Si104": 2.98, "Hf130": 2.47, "Cl131": -0.76}, "gap_eV": {"r²SCAN+rVV10": 4.37, "HSE06-D3(BJ)": 5.48}, "dipole_e_Å": -0.48}], "notes_on_the_results": {"doubts": ["Its saddle wasn't followed down to the reactants and the products."]}}], "rates": {"celsius": [150, 250, 350], "gas_pressure_Pa": 10, "log10_collisions_with_a_site_per_second": [4.2, 4.1, 4.1], "the_whole_molecule": {"vibrations": "estimated", "entropy_of_adsorption_J_per_mol_K_at_250_C_and_1_bar": -202, "desorption": {"log10_prefactor_per_second_at_250_C": 18.4, "arrhenius_activation_energy_eV_at_250_C": {"r²SCAN+rVV10": 1.88, "rev-vdW-DF2": 1.49, "optB88-vdW": 1.8, "HSE06-D3(BJ)": 2.14, "ωB97M-V": 2.16}, "log10_rate_constant_per_second": {"r²SCAN+rVV10": [-4.0, 0.3, 3.2], "rev-vdW-DF2": [0.6, 4.0, 6.3], "optB88-vdW": [-3.0, 1.1, 3.9], "HSE06-D3(BJ)": [-7.1, -2.2, 1.1], "ωB97M-V": [-7.3, -2.4, 0.9], "spread": [7.9, 6.4, 5.4]}}, "log10_share_of_sites_taken_if_it_did_not_react": {"r²SCAN+rVV10": [0.0, 0.0, -0.1], "rev-vdW-DF2": [0.0, -0.3, -2.3], "optB88-vdW": [0.0, 0.0, -0.2], "HSE06-D3(BJ)": [0.0, 0.0, 0.0], "ωB97M-V": [0.0, 0.0, 0.0], "spread": [0.0, 0.3, 2.3]}}, "reactions": [{"equation": "O–H* + HfCl₄ → O–HfCl₃* + HCl", "vibrations": "calculated and from the clean face and estimated", "over_its_transition_state_from_the_bound_molecule": {"log10_prefactor_per_second_at_250_C": 13.1, "arrhenius_activation_energy_eV_at_250_C": {"r²SCAN+rVV10": 0.93, "rev-vdW-DF2": 0.87, "optB88-vdW": 0.87, "HSE06-D3(BJ)": 0.98, "ωB97M-V": 1.06}, "log10_rate_constant_per_second": {"r²SCAN+rVV10": [2.0, 4.1, 5.6], "rev-vdW-DF2": [2.8, 4.8, 6.1], "optB88-vdW": [2.7, 4.7, 6.1], "HSE06-D3(BJ)": [1.4, 3.7, 5.2], "ωB97M-V": [0.5, 2.9, 4.5], "spread": [2.3, 1.9, 1.6]}}, "log10_reverse_rate_constant_per_second": {"r²SCAN+rVV10": [8.9, 9.3, 9.6], "rev-vdW-DF2": [8.2, 8.8, 9.2], "optB88-vdW": [8.0, 8.6, 9.1], "HSE06-D3(BJ)": [8.0, 8.6, 9.0], "ωB97M-V": [8.1, 8.7, 9.2], "spread": [0.9, 0.7, 0.6]}, "desorption_of_its_by_product": {"log10_prefactor_per_second_at_250_C": 14.7, "arrhenius_activation_energy_eV_at_250_C": {"r²SCAN+rVV10": 0.21, "rev-vdW-DF2": 0.2, "optB88-vdW": 0.26, "HSE06-D3(BJ)": 0.24, "ωB97M-V": 0.2}, "log10_rate_constant_per_second": {"r²SCAN+rVV10": [12.2, 12.7, 13.0], "rev-vdW-DF2": [12.3, 12.8, 13.1], "optB88-vdW": [11.6, 12.2, 12.6], "HSE06-D3(BJ)": [11.8, 12.4, 12.7], "ωB97M-V": [12.3, 12.8, 13.1], "spread": [0.7, 0.6, 0.5]}}, "log10_chance_that_a_colliding_molecule_reacts_before_it_leaves": {"r²SCAN+rVV10": [0.0, 0.0, 0.0], "rev-vdW-DF2": [0.0, -0.1, -0.4], "optB88-vdW": [0.0, 0.0, 0.0], "HSE06-D3(BJ)": [0.0, 0.0, 0.0], "ωB97M-V": [0.0, 0.0, 0.0], "spread": [0.0, 0.1, 0.4]}, "log10_rate_per_site_per_second_if_it_were_the_only_reaction": {"r²SCAN+rVV10": [2.0, 3.8, 4.1], "rev-vdW-DF2": [2.8, 4.0, 3.6], "optB88-vdW": [2.7, 4.0, 4.1], "HSE06-D3(BJ)": [1.4, 3.5, 4.0], "ωB97M-V": [0.5, 2.9, 3.9], "spread": [2.3, 1.1, 0.5]}}, {"equation": "O–[C₃H₇Cl₂Si]* + HfCl₄ → O–HfCl₃* + [C₃H₇Cl₂Si]Cl*, where the inhibitor's group is in square brackets", "note": "By r²SCAN+rVV10 at 150 °C its product mostly falls back, so its rate rests on the assumed further step, and would be higher if that is quicker.", "vibrations": "estimated", "over_its_transition_state_from_the_bound_molecule": {"log10_prefactor_per_second_at_250_C": 13.1, "log10_rate_constant_per_second": {"r²SCAN+rVV10": [-4.6, -1.2, 1.1], "rev-vdW-DF2": [-2.6, 0.4, 2.5], "optB88-vdW": [-3.0, 0.1, 2.2], "HSE06-D3(BJ)": [-5.9, -2.3, 0.2], "ωB97M-V": [-5.7, -2.1, 0.3], "spread": [3.3, 2.7, 2.3]}}, "log10_rate_per_site_per_second_if_it_were_the_only_reaction": {"r²SCAN+rVV10": [-16.3, -13.1, -11.1], "rev-vdW-DF2": [-13.9, -11.6, -11.7], "optB88-vdW": [-14.4, -11.6, -10.0], "HSE06-D3(BJ)": [-16.5, -13.3, -11.2], "ωB97M-V": [-18.0, -14.6, -12.2], "spread": [4.1, 3.0, 2.2]}}]}}, "run_times": ["annealing of the layer with the learned potential PET-MAD and D3(BJ), 2 runs (129 to 141 atoms): 549 to 559 s each on 16 vCPUs (Intel Xeon).", "search for the precursor's poses on the layer with the learned potential PET-MAD and D3(BJ), 2 runs (134 to 146 atoms): 374 to 503 s each on 16 vCPUs (Intel Xeon).", "search for the precursor's reaction in the layer with the learned potential PET-MAD and D3(BJ), 6 runs (134 to 146 atoms): 1,835 to 3,393 s each on 16 vCPUs (AMD EPYC, Intel Xeon).", "r²SCAN+rVV10 relaxation of a molecule in the DFT code, with the learned potential PET-MAD choosing the steps, 2 runs (2 to 5 atoms): 15 to 19 s each on 8 vCPUs (AMD EPYC).", "r²SCAN+rVV10 single point of a molecule in the DFT code, with a search for lower electronic states, 2 runs (2 to 5 atoms): 16 to 35 s each on 8 vCPUs (AMD EPYC).", "r²SCAN+rVV10 relaxation, with the learned potential PET-MAD choosing the steps, 22 runs (129 to 146 atoms): 28 to 395 s each on 16 vCPUs (AMD EPYC, Intel Xeon).", "anneals by molecular dynamics, and relaxations with a learned potential, and not DFT, 10 runs (134 to 146 atoms): 38 to 174 s each on one shared H100.", "r²SCAN+rVV10 single point, with a search for lower electronic states, 17 runs (129 to 146 atoms): 105 to 706 s each on 16 vCPUs (AMD EPYC, Intel Xeon).", "r²SCAN+rVV10 held relaxation, with the learned potential PET-MAD choosing the steps, 4 runs (146 atoms): 142 to 284 s each on 16 vCPUs (Intel Xeon).", "r²SCAN+rVV10 search for a saddle in the DFT code, with the learned potential PET-MAD choosing the steps, 6 runs (134 to 146 atoms): 127 to 701 s each on 16 vCPUs (AMD EPYC, Intel Xeon).", "rev-vdW-DF2 single point, with a search for lower electronic states, 2 runs (129 to 141 atoms): 82 to 225 s each on 16 vCPUs (Intel Xeon).", "optB88-vdW single point, with a search for lower electronic states, 2 runs (129 to 141 atoms): 81 to 172 s each on 16 vCPUs (AMD EPYC, Intel Xeon).", "HSE06-D3(BJ) single point, with a search for lower electronic states, 2 runs (129 to 141 atoms): 564 to 2,104 s each on 16 vCPUs (AMD EPYC, Intel Xeon).", "ωB97M-V single point, with a search for lower electronic states, 2 runs (129 to 141 atoms): 1,837 to 4,939 s each on 16 vCPUs (AMD EPYC, Intel Xeon).", "rev-vdW-DF2 single point of a molecule in the DFT code, with a search for lower electronic states, 2 runs (2 to 5 atoms): 15 to 25 s each on 8 vCPUs (AMD EPYC).", "optB88-vdW single point of a molecule in the DFT code, with a search for lower electronic states, 2 runs (2 to 5 atoms): 11 to 25 s each on 8 vCPUs (AMD EPYC).", "HSE06-D3(BJ) single point of a molecule in the DFT code, with a search for lower electronic states, 2 runs (2 to 5 atoms): 14 to 31 s each on 8 vCPUs (AMD EPYC).", "ωB97M-V single point of a molecule in the DFT code, with a search for lower electronic states, 2 runs (2 to 5 atoms): 35 to 54 s each on 8 vCPUs (AMD EPYC).", "rev-vdW-DF2 single points on 10 structures in the DFT code, with a search for lower electronic states (146 atoms): 2,526 s on 16 vCPUs (Intel Xeon).", "optB88-vdW single points on 10 structures in the DFT code, with a search for lower electronic states (146 atoms): 743 s on 16 vCPUs (AMD EPYC).", "HSE06-D3(BJ) single points on 10 structures in the DFT code, with a search for lower electronic states (146 atoms): 14,659 s on 16 vCPUs (Intel Xeon).", "ωB97M-V single points on 10 structures in the DFT code, with a search for lower electronic states (146 atoms): 16,049 s on 32 vCPUs (AMD EPYC).", "rev-vdW-DF2 single points on 6 structures in the DFT code, with a search for lower electronic states (134 atoms): 353 s on 16 vCPUs (AMD EPYC).", "optB88-vdW single points on 6 structures in the DFT code, with a search for lower electronic states (134 atoms): 756 s on 16 vCPUs (Intel Xeon).", "HSE06-D3(BJ) single points on 6 structures in the DFT code, with a search for lower electronic states (134 atoms): 8,534 s on 16 vCPUs (Intel Xeon).", "ωB97M-V single points on 6 structures in the DFT code, with a search for lower electronic states (134 atoms): 25,425 s on 16 vCPUs (Intel Xeon).", "r²SCAN+rVV10 force constants by finite differences in the DFT code, 2 runs (129 to 134 atoms): 720 to 1,014 s each on 16 vCPUs (AMD EPYC, Intel Xeon).", "r²SCAN+rVV10 force constants by finite differences in the DFT code (5 atoms): 127 s on 8 vCPUs (AMD EPYC)."]}